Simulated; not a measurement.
{"formula": "Rb4MnSbCl12", "space_group": "P4/mmm", "property": "band gap and magnetic moments under pressure", "method": {"name": "r²SCAN+U+rVV10 (U = 1.7 eV on Mn), from cells of slightly less and more volume with the shape and atoms relaxed, at 0 K", "program": "dft", "known_error": "In our tests of r²SCAN on nine mostly stiff crystals without moments, the gap's dE/d ln V was on average 1.0 eV from the measured one and its dE/dP 7 meV per GPa, though a soft crystal's error per GPa can be many times that, and those tests say nothing of a magnet's slopes."}, "notes": ["The slopes leave out spin–orbit coupling, which can change them.", "The remaining notes are on the crystal's structure and ground state.", "In our tests on five chlorides and bromides, the gap in r²SCAN with a U was up to 1.5 eV too narrow.", "r²SCAN+U+rVV10 can choose the wrong magnetic order, or give one to a crystal that really has none."], "caution": "Some of these results are doubtful; see the notes after them.", "values": {"gap_slope_with_pressure_meV_per_GPa": -92.0, "gap_slope_with_log_volume_eV": 1.47, "least_direct_gap_slope_with_log_volume_eV": null, "log_moment_slope_with_log_volume": 0.08, "hydrostatic_bulk_modulus_GPa": 16.0}, "structure": {"cell": {"a": 7.124, "c": 9.708}, "sites": [["Rb", "4i", 0, 0.5, 0.2206], ["Mn", "1a", 0, 0, 0], ["Sb", "1d", 0.5, 0.5, 0.5], ["Cl", "2g", 0, 0, 0.2369], ["Cl", "2h", 0.5, 0.5, 0.2553], ["Cl", "4j", 0.2433, 0.2433, 0], ["Cl", "4k", 0.2613, 0.2613, 0.5]], "relaxed_in": "r²SCAN+U+rVV10 (U = 1.7 eV on Mn)", "starting_structure": "a guess, made by putting other elements into another crystal's structure, and relaxing or resizing it with learned potentials"}, "ground_state": {"method": "r²SCAN+U+rVV10", "program": "dft", "energy_above_hull_meV_per_atom": 0, "band_gap_eV": 0.19, "band_gap_with_spin_orbit_eV": 0.19, "magnetic_order": "antiferromagnetic"}, "notes_on_the_results": {"notes": ["With 1% less and more volume (steps of 0.01 in ln V), and the shape and atoms relaxed, in the same magnetic order, the pressure changes by +0.16 and −0.15 GPa, which is a bulk modulus of 16.0 GPa. Each 1% of volume changes a by 0.29% and c by 0.43%.", "The r²SCAN+U+rVV10 gap changes by −14 meV when squeezed and by +15 meV when stretched, so dE/d ln V is 1.47 eV and dE/dP is −92.0 meV per GPa.", "The least direct gap is given no slope, since the cell folds the bands of a smaller one.", "The integral of the spin density's size, which is 0.25 μB per atom, changes by −0.08% when squeezed and by +0.08% when stretched, so d ln m/d ln V is 0.08.", "Its elastic constants didn't settle whether the structure is mechanically stable, and these results are for it with its symmetry kept.", "The remaining notes are on the crystal's structure and ground state.", "The ground state's band edges weren't searched for again with spin–orbit coupling, so its gap with that may be too wide."]}, "run_times": {"this_property": ["r²SCAN+U+rVV10 relaxation in a fixed cell, 5 runs (36 atoms, 54 k-points, spin-polarised): from 34 s (1 step) to 1.9 min (4 steps) on 16 vCPUs (Intel Xeon), summing to 6.3 min.", "r²SCAN+U+rVV10 single point with band energies, 3 runs (36 atoms, 54 k-points, bands at 24 k-points, spin-polarised): 49 s to 1.7 min each on 16 vCPUs (Intel Xeon), summing to 3.5 min.", "Together these used 2.6 vCPU-hours."]}}